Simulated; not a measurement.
{"material": "amorphous Al₇₃Mg₂₇ oxide", "nominal_atomic_percent": {"Al": 30.87, "Mg": 11.42, "O": 57.72}, "how_its_cells_were_made": "The learned potential PET-MAD-S 1.6 cooled 6 melts of about 97 atoms (starting temperature 3000 to 3600 K) at 65 to 80 K/ps, with its pressure corrected to DFT's, to 45% of their starting temperature, and then to 300 K in a few ps. VASP, in r²SCAN+rVV10 without spin, then relaxed each glass's atoms and volume at 0 K. Springs kept the hot anions from pairing. So fast a quench leaves more disorder than a real glass has, and the composition may really crystallise or unmix.", "cell": "Number 5 of 6. One cell's values scatter about the glass's.", "atoms_in_the_cell": {"Al": 30, "Mg": 11, "O": 56}, "structure": {"method": "A learned potential's quench, last relaxed in r²SCAN+rVV10 by our DFT code.", "cubic_cell_side_angstrom": 10.475, "positions_angstrom": {"Al": [[6.32, 3.08, 7.37], [6.45, 2.03, 0.09], [8.36, 6.78, 1.28], [4.46, 9.99, 10.35], [1.6, 6.86, 6.02], [10.28, 6.02, 8.87], [2.81, 2.36, 4.04], [2.62, 5.06, 9.84], [3.66, 7.88, 2.29], [9.42, 8.95, 9.02], [7.6, 4.74, 9.64], [7.54, 8.37, 3.63], [6.19, 6.94, 5.72], [0.66, 1.54, 2.16], [8.92, 0.15, 3.73], [4.75, 9.56, 4.51], [7.36, 9.59, 0.83], [9.36, 3.06, 7.8], [8.65, 8.6, 6.46], [4.06, 8.61, 7.33], [0.73, 6.8, 2.98], [4.94, 1.3, 5.89], [7.76, 3.16, 4.84], [1.54, 0.34, 9.7], [1.58, 4.46, 7.08], [5.06, 5.83, 8.28], [0.17, 3.88, 3.8], [1.21, 9.59, 7.02], [9.31, 1.21, 10.28], [8.41, 3.48, 1.89]], "Mg": [[3.08, 4.96, 2.43], [6.32, 10.23, 8.25], [8.98, 5.38, 6.22], [6.15, 5.49, 3.08], [1.45, 9.45, 3.89], [0.75, 7.69, 0.39], [5.34, 7.04, 0.25], [1.45, 1.67, 6.3], [3.38, 2.29, 0.94], [5.57, 2.42, 3.21], [4.38, 4.3, 5.52]], "O": [[1.98, 7.55, 1.96], [5.06, 7.18, 7.06], [10.07, 3.02, 2.33], [9.34, 7.27, 9.63], [5.15, 4.38, 7.37], [7.91, 9.27, 7.9], [10.47, 0.1, 2.91], [8.14, 4.98, 0.87], [2.44, 4.06, 8.46], [6.19, 0.22, 10.35], [1.16, 2.68, 4.5], [8.1, 2.09, 0.81], [8.78, 10.01, 10.38], [7.67, 9.82, 2.57], [4.55, 9.9, 6.23], [5.77, 1.41, 7.49], [6.78, 3.2, 9.25], [9.95, 7.22, 1.85], [10.2, 8.69, 7.3], [9.16, 4.63, 8.75], [0.51, 1.34, 0.36], [6.05, 8.35, 4.58], [2.39, 1.56, 2.51], [6.01, 2.8, 5.41], [7.61, 6.79, 2.93], [7.12, 7.89, 0.64], [4.56, 6.34, 2.16], [9.17, 4.39, 4.59], [1.16, 6.03, 9.92], [2.84, 4.1, 0.77], [4.51, 8.76, 1.06], [3.36, 2.13, 5.74], [3.95, 3.62, 3.59], [5.76, 5.54, 4.91], [5.07, 0.74, 4.12], [8.41, 1.61, 4.42], [2.38, 8.19, 6.96], [5.28, 2.35, 1.27], [1.61, 0.53, 7.98], [9.17, 1.62, 8.65], [0.87, 7.55, 4.57], [0.35, 3.23, 6.92], [7.91, 7.0, 6.19], [7.14, 3.65, 3.1], [1.2, 10.39, 5.5], [4.67, 9.22, 8.82], [6.48, 5.98, 9.31], [0.7, 9.26, 9.71], [3.14, 0.62, 10.37], [3.4, 8.84, 3.73], [3.91, 6.24, 9.53], [1.2, 5.15, 3.18], [2.54, 5.37, 5.9], [0.35, 5.95, 7.11], [8.67, 9.18, 4.78], [8.0, 3.53, 6.73]]}}, "density": {"method": "The volume that VASP's r²SCAN+rVV10 gave after the learned potential's quench.", "known_error": "It was 4% from the measured density (root mean square) in 45 oxide glasses and dense films.", "g_per_cm3": 2.85}, "thermal_conductivity": {"method": "Calculated by the harmonic theory of Allen and Feldman, in r²SCAN+rVV10 without spin, by our plane-wave PAW DFT code. That relaxed the cell's atoms again at its volume, to 0.003 eV/Å, and found its force constants by perturbation theory, at 500 eV and Γ. They were interpolated to 4×4×4 wavevectors, with the long-ranged forces of the Born charges. A mode's diffusivity sums its couplings to the others by the heat flux, and we gave that sum's delta function a Gaussian's standard deviation of 1.5 meV, which is four spacings of the lower half of the modes. The modes have Bose–Einstein statistics, and the structure is frozen at every temperature. Anharmonicity, the long free paths of sound waves, any electrons' heat and a film's interfaces are left out.", "known_error": "It usually reads low, and it failed its check on films. For about 55 bulk oxide glasses at room temperature, it gave a median 0.8 of the measured value, and 0.65 to 1.1 for eight in ten. About a quarter of those were measured as diffusivities, which we multiplied by our own heat capacities. For 19 oxide and nitride films the median was 0.8 too, but that range was 0.5 to 1.6, and it predicted the changes between one laboratory's films no better than assuming none. In–Zn and In–Ga–Zn oxides read 0.45 to 0.75, and no oxide of Hf or Zr could be checked. Other temperatures are nearly unchecked, and the cold values can be much lower still, as Si₃N₄'s was at 100 K.", "at_300_k_w_per_m_k": 1.41, "along_x_y_and_z_at_300_k_w_per_m_k": [1.43, 1.37, 1.43], "by_temperature_w_per_m_k": {"100 K": 0.599, "150 K": 0.913, "200 K": 1.14, "250 K": 1.3, "300 K": 1.41, "400 K": 1.55, "500 K": 1.64, "600 K": 1.69}}, "dielectric_response": {"method": "Perturbation theory in r²SCAN+rVV10 by our DFT code, on a shifted 2×2×2 mesh, with the ions' part from the harmonic modes at Γ. One soft mode can dominate that part in a cell.", "known_error": "These weren't themselves checked against measurements. In 356 oxide cells both constants were a median 2% above those of a method in VASP, whose static constant erred by about 25% against measured oxides. That one was 1.6 to 1.8 times too high for five of nine films with much La or Zr, and only 0.4 to 0.6 of the four highest measured constants, those of Nb₂O₅, SrTa₂O₆, LaLuO₃ and a bismuth borate.", "electronic_dielectric_constant": 2.67, "static_dielectric_constant": 7.67, "mean_born_charges_e": {"Al": 2.6, "Mg": 1.98, "O": -1.78}}, "run_times": ["r²SCAN+rVV10 relaxation, perturbation theory with a field and Allen–Feldman sums in our DFT code (97 atoms): 445 s on 16 vCPUs (AMD EPYC)."]}